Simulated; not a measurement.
{"formula": "Pd2HfAl", "space_group": "Fm-3m", "property": "formation and cohesive energy", "units": {"formation energy": "eV per atom", "cohesive energy": "eV per atom"}, "notes": ["These energies are for 0 K, without zero-point motion, and without spin–orbit coupling unless their method names it.", "The starting structure is a calculated one from the Materials Project, with 4 atoms in the primitive cell.", "A method without structure_from relaxed the crystal itself. Its time sums all of its runs on this crystal, with any search of magnetic orders. A method with structure_from starts from that ground state, whose runs its time leaves out, and so does one with relaxed_again_from, which then relaxes the crystal by its own method. Runs on elements and free atoms, which many crystals share, are mostly left out too. Machines differ, so like runs' times can differ severalfold. K-points are counted before symmetry."], "notes_on_several_methods": [{"methods": ["r²SCAN in our DFT code", "r²SCAN in VASP 6.6.1", "r²SCAN+rVV10", "r²SCAN+rVV10, corrected for spin–orbit coupling", "r²SCAN, corrected for spin–orbit coupling"], "note": "In tests, the formation energies of hafnium's oxides and nitrides differed by up to 0.07 eV per atom between programs that used the same functional."}], "calculated": {"learned potentials": [{"method": "MACE-MPA-0 (a learned potential that was trained on PBE), at its own relaxed structure and not DFT's", "program": "UPET 0.3.1; MACE 0.3.16; ASE 3.30", "values": {"formation energy": -0.83}, "vCPU_hours": 0.69, "longest_run": "The learned potentials MACE-MPA-0, PET-MAD, PET-OMat and PET-OMATPES, relaxation in each (40 atoms): 52 s on 4 vCPUs (AMD EPYC)", "time_is_shared_with": ["PET-MAD", "PET-OMATPES", "PET-OMat"]}, {"method": "PET-MAD (a learned potential that was trained on r²SCAN), at its own relaxed structure and not DFT's", "program": "UPET 0.3.1; MACE 0.3.16; ASE 3.30", "values": {"formation energy": -0.833}, "vCPU_hours": 0.69, "longest_run": "The learned potentials MACE-MPA-0, PET-MAD, PET-OMat and PET-OMATPES, relaxation in each (40 atoms): 52 s on 4 vCPUs (AMD EPYC)", "time_is_shared_with": ["PET-OMATPES", "PET-OMat", "MACE-MPA-0"]}, {"method": "PET-OMat (a learned potential that was trained on PBE), at its own relaxed structure and not DFT's", "program": "UPET 0.3.1; MACE 0.3.16; ASE 3.30", "values": {"formation energy": -0.819}, "vCPU_hours": 0.69, "longest_run": "The learned potentials MACE-MPA-0, PET-MAD, PET-OMat and PET-OMATPES, relaxation in each (40 atoms): 52 s on 4 vCPUs (AMD EPYC)", "time_is_shared_with": ["PET-MAD", "PET-OMATPES", "MACE-MPA-0"]}, {"method": "PET-OMATPES (a learned potential that was trained on r²SCAN), at its own relaxed structure and not DFT's", "program": "UPET 0.3.1; MACE 0.3.16; ASE 3.30", "values": {"formation energy": -0.846}, "vCPU_hours": 0.69, "longest_run": "The learned potentials MACE-MPA-0, PET-MAD, PET-OMat and PET-OMATPES, relaxation in each (40 atoms): 52 s on 4 vCPUs (AMD EPYC)", "time_is_shared_with": ["PET-MAD", "PET-OMat", "MACE-MPA-0"]}], "the local density approximation": [{"method": "LDA", "program": "our DFT code", "notes": ["Its PAW files were made for PBE, and in tests two programs' LDA formation energies typically differed by 0.01 eV per atom, and by 0.02 in oxides."], "values": {"formation energy": -0.843}, "vCPU_hours": 0.084, "longest_run": "Our DFT code, LDA relaxation (4 atoms, 15×15×15 k-mesh, 4 steps): 10 s on 4 vCPUs (Intel Xeon)"}], "GGAs": [{"method": "AM05", "program": "VASP 6.6.1", "values": {"formation energy": -0.834}}, {"method": "BLYP", "program": "our DFT code", "values": {"formation energy": -0.796}, "vCPU_hours": 0.069, "longest_run": "Our DFT code, BLYP relaxation (4 atoms, 15×15×15 k-mesh, 4 steps): 11 s on 4 vCPUs (Intel Xeon)", "notes_on_the_results": {"notes": ["Its formation energy is from fcc Pd (space group Fm-3m, ferromagnetic in BLYP, unlike the real metal), hcp Hf (space group P6_3/mmc) and fcc Al (space group Fm-3m)."]}}, {"method": "PBE", "program": "VASP 6.6.1", "values": {"formation energy": -0.815}, "notes_on_the_results": {"notes": ["Its formation energy is from fcc Pd (space group Fm-3m, ferromagnetic in PBE, unlike the real metal), hcp Hf (space group P6_3/mmc) and fcc Al (space group Fm-3m)."]}}, {"method": "PBE", "program": "our DFT code", "values": {"formation energy": -0.807}, "vCPU_hours": 0.066, "longest_run": "Our DFT code, PBE relaxation (4 atoms, 15×15×15 k-mesh, 4 steps): 11 s on 4 vCPUs (Intel Xeon)"}, {"method": "PBEsol", "program": "our DFT code", "values": {"formation energy": -0.829}, "vCPU_hours": 0.043, "longest_run": "Our DFT code, PBEsol relaxation (4 atoms, 15×15×15 k-mesh, 4 steps): 10 s on 4 vCPUs (Intel Xeon)"}, {"method": "PBEsol", "program": "VASP 6.6.1", "values": {"formation energy": -0.84}, "notes_on_the_results": {"notes": ["Its formation energy is from fcc Pd (space group Fm-3m, ferromagnetic in PBEsol, unlike the real metal), hcp Hf (space group P6_3/mmc) and fcc Al (space group Fm-3m)."]}}, {"method": "revPBE", "program": "our DFT code", "values": {"formation energy": -0.797}, "vCPU_hours": 0.076, "longest_run": "Our DFT code, revPBE relaxation (4 atoms, 15×15×15 k-mesh, 4 steps): 11 s on 4 vCPUs (Intel Xeon)", "notes_on_the_results": {"notes": ["Its formation energy is from fcc Pd (space group Fm-3m, ferromagnetic in revPBE, unlike the real metal), hcp Hf (space group P6_3/mmc) and fcc Al (space group Fm-3m)."]}}, {"method": "RPBE", "program": "our DFT code", "values": {"formation energy": -0.792}, "vCPU_hours": 0.068, "longest_run": "Our DFT code, RPBE relaxation (4 atoms, 15×15×15 k-mesh, 4 steps): 10 s on 4 vCPUs (Intel Xeon)", "notes_on_the_results": {"notes": ["Its formation energy is from fcc Pd (space group Fm-3m, ferromagnetic in RPBE, unlike the real metal), hcp Hf (space group P6_3/mmc) and fcc Al (space group Fm-3m)."]}}], "GGAs with dispersion forces": [{"method": "BEEF-vdW", "program": "VASP 6.6.1", "values": {"formation energy": -0.774}, "notes_on_the_results": {"notes": ["Its formation energy is from fcc Pd (space group Fm-3m, ferromagnetic in BEEF-vdW, unlike the real metal), hcp Hf (space group P6_3/mmc) and fcc Al (space group Fm-3m)."]}}, {"method": "optB86b-vdW", "program": "VASP 6.6.1", "values": {"formation energy": -0.822}, "notes_on_the_results": {"notes": ["Its formation energy is from fcc Pd (space group Fm-3m, ferromagnetic in optB86b-vdW, unlike the real metal), hcp Hf (space group P6_3/mmc) and fcc Al (space group Fm-3m)."]}}, {"method": "optB88-vdW", "program": "VASP 6.6.1", "values": {"formation energy": -0.818}, "notes_on_the_results": {"notes": ["Its formation energy is from fcc Pd (space group Fm-3m, ferromagnetic in optB88-vdW, unlike the real metal), hcp Hf (space group P6_3/mmc) and fcc Al (space group Fm-3m)."]}}, {"method": "PBE+D3", "program": "our DFT code", "values": {"formation energy": -0.812}, "vCPU_hours": 0.043, "longest_run": "Our DFT code, PBE+D3 relaxation (4 atoms, 15×15×15 k-mesh, 4 steps): 11 s on 4 vCPUs (Intel Xeon)"}, {"method": "rev-vdW-DF2", "program": "VASP 6.6.1", "values": {"formation energy": -0.825}, "notes_on_the_results": {"notes": ["Its formation energy is from fcc Pd (space group Fm-3m, ferromagnetic in rev-vdW-DF2, unlike the real metal), hcp Hf (space group P6_3/mmc) and fcc Al (space group Fm-3m)."]}}, {"method": "revPBE+D3", "program": "our DFT code", "values": {"formation energy": -0.802}, "vCPU_hours": 0.046, "longest_run": "Our DFT code, revPBE+D3 relaxation (4 atoms, 15×15×15 k-mesh, 4 steps): 10 s on 4 vCPUs (Intel Xeon)"}, {"method": "rVV10", "program": "VASP 6.6.1", "values": {"formation energy": -0.778}, "notes_on_the_results": {"notes": ["Its formation energy is from fcc Pd (space group Fm-3m, ferromagnetic in rVV10, unlike the real metal), hcp Hf (space group P6_3/mmc) and fcc Al (space group Fm-3m)."]}}, {"method": "vdW-DF-cx", "program": "VASP 6.6.1", "values": {"formation energy": -0.829}}, {"method": "vdW-DF2", "program": "VASP 6.6.1", "values": {"formation energy": -0.744}, "notes_on_the_results": {"notes": ["Its formation energy is from fcc Pd (space group Fm-3m, ferromagnetic in vdW-DF2, unlike the real metal), hcp Hf (space group P6_3/mmc) and fcc Al (space group Fm-3m)."]}}, {"method": "vdW-DF3-opt2", "program": "VASP 6.6.1", "values": {"formation energy": -0.826}, "notes_on_the_results": {"notes": ["Its formation energy is from fcc Pd (space group Fm-3m, ferromagnetic in vdW-DF3-opt2, unlike the real metal), hcp Hf (space group P6_3/mmc) and fcc Al (space group Fm-3m)."]}}, {"method": "BEEF-vdW, with its ensemble's spread", "program": "VASP 6.6.1", "relaxed_again_from": "r²SCAN", "uncertainty_of_the_calculation": {"formation energy": 0.09}, "values": {"formation energy": -0.774}}], "meta-GGAs": [{"method": "LAK", "program": "VASP 6.6.1", "values": {"formation energy": -0.707}, "notes_on_the_results": {"notes": ["Its formation energy is from fcc Pd (space group Fm-3m, ferromagnetic in LAK, unlike the real metal), hcp Hf (space group P6_3/mmc) and fcc Al (space group Fm-3m)."]}}, {"method": "MS2", "program": "VASP 6.6.1", "values": {"formation energy": -0.826}, "notes_on_the_results": {"notes": ["Its formation energy is from fcc Pd (space group Fm-3m, ferromagnetic in MS2, unlike the real metal), hcp Hf (space group P6_3/mmc) and fcc Al (space group Fm-3m)."]}}, {"method": "OFR2", "program": "VASP 6.6.1", "notes": ["In our tests this functional took one or more elements, which it isn't run on, to energies that seem too low by over 0.1 eV per atom. A compound could do the same."], "values": {"formation energy": -0.815}, "notes_on_the_results": {"notes": ["Its formation energy is from fcc Pd (space group Fm-3m, ferromagnetic in OFR2, unlike the real metal), hcp Hf (space group P6_3/mmc) and fcc Al (space group Fm-3m)."]}}, {"method": "revTPSS", "program": "VASP 6.6.1", "notes": ["In our tests this functional took one or more elements, which it isn't run on, to energies that seem too low by over 0.1 eV per atom. A compound could do the same."], "values": {"formation energy": -0.815}, "notes_on_the_results": {"notes": ["Its formation energy is from fcc Pd (space group Fm-3m, ferromagnetic in revTPSS, unlike the real metal), hcp Hf (space group P6_3/mmc) and fcc Al (space group Fm-3m)."]}}, {"method": "r²SCAN", "program": "our DFT code", "values": {"formation energy": -0.835, "cohesive energy": 5.37}, "vCPU_hours": 0.074, "longest_run": "Our DFT code, r²SCAN relaxation (4 atoms, 15×15×15 k-mesh, 4 steps): 9 s on 4 vCPUs (AMD EPYC)"}, {"method": "r²SCAN", "program": "VASP 6.6.1", "values": {"formation energy": -0.846, "cohesive energy": 5.4}}, {"method": "r²SCAN", "program": "ABINIT 10.8.3", "values": {"formation energy": -0.837}}, {"method": "r²SCAN+D3", "program": "our DFT code", "values": {"formation energy": -0.839}, "vCPU_hours": 0.05, "longest_run": "Our DFT code, r²SCAN+D3 relaxation (4 atoms, 15×15×15 k-mesh, 4 steps): 11 s on 4 vCPUs (Intel Xeon)", "notes_on_the_results": {"notes": ["Its formation energy is from fcc Pd (space group Fm-3m, ferromagnetic in r²SCAN+D3, unlike the real metal; the moments lower it by about 10 meV per atom), hcp Hf (space group P6_3/mmc) and fcc Al (space group Fm-3m)."]}}, {"method": "r²SCAN+D4", "program": "our DFT code", "values": {"formation energy": -0.832}, "vCPU_hours": 0.083, "longest_run": "Our DFT code, r²SCAN+D4 relaxation (4 atoms, 15×15×15 k-mesh, 4 steps): 12 s on 4 vCPUs (Intel Xeon)", "notes_on_the_results": {"notes": ["Its formation energy is from fcc Pd (space group Fm-3m, ferromagnetic in r²SCAN+D4, unlike the real metal; the moments lower it by about 10 meV per atom), hcp Hf (space group P6_3/mmc) and fcc Al (space group Fm-3m)."]}}, {"method": "r²SCAN+rVV10", "program": "our DFT code", "values": {"formation energy": -0.833, "cohesive energy": 5.66}, "vCPU_hours": 0.069, "longest_run": "Our DFT code, r²SCAN+rVV10 single point with band energies (4 atoms, 9×9×9 k-mesh, bands at 132 k-points): 8 s on 4 vCPUs (Intel Xeon)", "notes_on_the_results": {"notes": ["Its formation energy is from fcc Pd (space group Fm-3m, ferromagnetic in r²SCAN+rVV10, unlike the real metal; the moments lower it by about 10 meV per atom), hcp Hf (space group P6_3/mmc) and fcc Al (space group Fm-3m)."]}}, {"method": "r²SCAN-L", "program": "VASP 6.6.1", "notes": ["In our tests this functional took one or more elements, which it isn't run on, to energies that seem too low by over 0.1 eV per atom. A compound could do the same."], "values": {"formation energy": -0.763}, "notes_on_the_results": {"notes": ["Its formation energy is from fcc Pd (space group Fm-3m, ferromagnetic in r²SCAN-L, unlike the real metal), hcp Hf (space group P6_3/mmc) and fcc Al (space group Fm-3m)."]}}, {"method": "SCAN", "program": "VASP 6.6.1", "values": {"formation energy": -0.922}, "notes_on_the_results": {"notes": ["Its formation energy is from fcc Pd (space group Fm-3m, ferromagnetic in SCAN, unlike the real metal), hcp Hf (space group P6_3/mmc) and fcc Al (space group Fm-3m)."]}}, {"method": "r²SCAN+rVV10, corrected for spin–orbit coupling", "program": "our DFT code", "structure_from": "r²SCAN+rVV10", "spin_orbit_shift_from": {"formation energy": "r²SCAN+rVV10+SOC in our DFT code", "cohesive energy": "r²SCAN+rVV10+SOC in our DFT code"}, "values": {"formation energy": -0.832}, "vCPU_hours": 0.027, "longest_run": "Our DFT code, r²SCAN+rVV10+SOC single point with density of states (4 atoms, 13×13×13 k-mesh): 6 s on 16 vCPUs (AMD EPYC)", "notes_on_the_results": {"notes": ["Its formation energy is from fcc Pd (space group Fm-3m, ferromagnetic in r²SCAN+rVV10, unlike the real metal; the moments lower it by about 10 meV per atom), hcp Hf (space group P6_3/mmc) and fcc Al (space group Fm-3m)."]}}, {"method": "r²SCAN, corrected for spin–orbit coupling", "program": "our DFT code", "structure_from": "r²SCAN", "spin_orbit_shift_from": {"formation energy": "r²SCAN+SOC in our DFT code", "cohesive energy": "r²SCAN+SOC in our DFT code"}, "values": {"formation energy": -0.834}, "vCPU_hours": 0.036, "longest_run": "Our DFT code, r²SCAN+SOC single point with density of states (4 atoms, 13×13×13 k-mesh): 8 s on 16 vCPUs (AMD EPYC)"}], "hybrid functionals": [{"method": "B3LYP", "program": "our DFT code", "values": {"formation energy": -0.917}, "vCPU_hours": 1.2, "longest_run": "Our DFT code, B3LYP relaxation (4 atoms, 7×7×7 k-mesh, 5 steps): 94 s on 16 vCPUs (Intel Xeon)", "notes_on_the_results": {"notes": ["Its formation energy is from fcc Pd (space group Fm-3m, ferromagnetic in the lowest state that our search found in B3LYP, unlike the real metal), hcp Hf (space group P6_3/mmc) and fcc Al (space group Fm-3m)."]}}, {"method": "HSE06", "program": "our DFT code", "values": {"formation energy": -0.935}, "vCPU_hours": 1.4, "longest_run": "Our DFT code, HSE06 relaxation (4 atoms, 7×7×7 k-mesh, 4 steps): 2.2 min on 16 vCPUs (AMD EPYC)", "notes_on_the_results": {"notes": ["Its formation energy is from fcc Pd (space group Fm-3m, ferromagnetic in the lowest state that our search found in HSE06, unlike the real metal; the moments lower it by about 50 meV per atom), hcp Hf (space group P6_3/mmc) and fcc Al (space group Fm-3m)."]}}, {"method": "HSE06", "program": "VASP 6.6.1", "values": {"formation energy": -0.934}, "notes_on_the_results": {"notes": ["Its formation energy is from fcc Pd (space group Fm-3m, ferromagnetic in the lowest state that our search found in HSE06, unlike the real metal; the moments lower it by about 50 meV per atom), hcp Hf (space group P6_3/mmc) and fcc Al (space group Fm-3m)."]}}, {"method": "HSE06+D3", "program": "our DFT code", "values": {"formation energy": -0.955}, "vCPU_hours": 0.84, "longest_run": "Our DFT code, HSE06+D3 single point (4 atoms, 7×7×7 k-mesh, spin-polarised): 59 s on 16 vCPUs (Intel Xeon)", "notes_on_the_results": {"notes": ["Its formation energy is from fcc Pd (space group Fm-3m, ferromagnetic in the lowest state that our search found in HSE06+D3, unlike the real metal; the moments lower it by about 50 meV per atom), hcp Hf (space group P6_3/mmc) and fcc Al (space group Fm-3m)."]}}, {"method": "HSEsol", "program": "our DFT code", "values": {"formation energy": -0.956}, "vCPU_hours": 1.1, "longest_run": "Our DFT code, HSEsol relaxation (4 atoms, 7×7×7 k-mesh, 5 steps): 82 s on 16 vCPUs (AMD EPYC)", "notes_on_the_results": {"notes": ["Its formation energy is from fcc Pd (space group Fm-3m, ferromagnetic in the lowest state that our search found in HSEsol, unlike the real metal), hcp Hf (space group P6_3/mmc) and fcc Al (space group Fm-3m)."]}}, {"method": "PBE0", "program": "our DFT code", "values": {"formation energy": -0.951}, "vCPU_hours": 1.9, "longest_run": "Our DFT code, PBE0 single point (4 atoms, 7×7×7 k-mesh, spin-polarised): 2.5 min on 16 vCPUs (Intel Xeon)", "notes_on_the_results": {"notes": ["Its formation energy is from fcc Pd (space group Fm-3m, ferromagnetic in the lowest state that our search found in PBE0, unlike the real metal), hcp Hf (space group P6_3/mmc) and fcc Al (space group Fm-3m)."]}}, {"method": "r²SCAN0", "program": "our DFT code", "values": {"formation energy": -0.982}, "vCPU_hours": 1.8, "longest_run": "Our DFT code, r²SCAN0 single point (4 atoms, 7×7×7 k-mesh, spin-polarised): 2.6 min on 16 vCPUs (AMD EPYC)", "notes_on_the_results": {"notes": ["Its formation energy is from fcc Pd (space group Fm-3m, ferromagnetic in the lowest state that our search found in r²SCAN0, unlike the real metal), hcp Hf (space group P6_3/mmc) and fcc Al (space group Fm-3m)."]}}, {"method": "r²SCANh", "program": "our DFT code", "values": {"formation energy": -0.896}, "vCPU_hours": 0.8, "longest_run": "Our DFT code, r²SCANh relaxation (4 atoms, 7×7×7 k-mesh, 4 steps): 57 s on 16 vCPUs (AMD EPYC)", "notes_on_the_results": {"notes": ["Its formation energy is from fcc Pd (space group Fm-3m, ferromagnetic in the lowest state that our search found in r²SCANh, unlike the real metal), hcp Hf (space group P6_3/mmc) and fcc Al (space group Fm-3m)."]}}, {"method": "HSE06, corrected for spin–orbit coupling", "program": "our DFT code", "structure_from": "HSE06", "spin_orbit_shift_from": {"formation energy": "r²SCAN+SOC in our DFT code"}, "values": {"formation energy": -0.935}, "vCPU_hours": 0.027, "longest_run": "Our DFT code, r²SCAN+SOC single point with density of states (4 atoms, 13×13×13 k-mesh): 6 s on 16 vCPUs (AMD EPYC)", "notes_on_the_results": {"notes": ["Its formation energy is from fcc Pd (space group Fm-3m, ferromagnetic in the lowest state that our search found in HSE06, unlike the real metal; the moments lower it by about 50 meV per atom), hcp Hf (space group P6_3/mmc) and fcc Al (space group Fm-3m)."]}}], "the RPA": [{"method": "RPA", "program": "VASP 6.6.1", "structure_from": "r²SCAN", "uncertainty_of_the_calculation": {"formation energy": 0.03, "cohesive energy": 0.1}, "notes": ["The RPA's orbitals, r²SCAN's and not PBEsol's, were chosen here partly because they matched measured energies and volumes slightly better, in tests that may have included this crystal."], "values": {"formation energy": -0.82, "cohesive energy": 5.0}}]}, "without_a_value": [{"methods": ["AFQMC on cohesion, on r²SCAN in our DFT code"], "why": "Our set-up doesn't run it: This set-up of AFQMC has no energy for a free atom of Pd."}, {"methods": ["diffusion Monte Carlo on cohesion, on r²SCAN in our DFT code"], "why": "Our set-up doesn't run it: This tool has no energy for a free atom of Hf."}], "notes_on_the_results": {"notes_on_several_methods": [{"methods": ["r²SCAN", "r²SCAN, corrected for spin–orbit coupling"], "note": "Its formation energy is from fcc Pd (space group Fm-3m, ferromagnetic in r²SCAN, unlike the real metal; the moments lower it by about 10 meV per atom), hcp Hf (space group P6_3/mmc) and fcc Al (space group Fm-3m)."}]}}